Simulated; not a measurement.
{"formula": "Mg3Au3Zn2", "space_group": "Immm", "property": "optical response and colour of a metal", "method": {"name": "r²SCAN", "program": "dft", "known_error": "In our tests on 21 metals, its reflectance near 633 nm missed the measured one by 4 percentage points in the median, but by 19 to 28 in copper, TiN and AuAl₂, and in an earlier test by 38 in VN."}, "notes": ["The spectrum is that of independent particles, without local fields or spin–orbit coupling. The free electrons' damping isn't calculated, but taken as 0.1 eV. The transitions between bands are smeared by 0.1 eV, and their lifetimes, which would smooth peaks and dips, are left out.", "A reflectance is a flat surface's at normal incidence, and the colour is that of its mirror reflection in daylight. They and ε are means over polarisations. The film is free-standing and has that mean ε, and the sunlight is AM1.5G. The sphere is far smaller than the wavelength, and a value for a range is a mean over photon energy.", "r²SCAN puts the filled d bands of Au too high, so any transitions from them begin too low, in a true metal by some tenths of an eV.", "The lowest plasmon is taken as the first energy at which ε₁ rises through zero with an ε₂ under 2, or under 5 if that zero is sharp. The strongest peak of energy loss can lie far higher. Over 8 eV ε₁ often grazes zero, so the plasmon can be many eV wide, and another zero could have counted. Its energy hasn't been tested against measurement."], "values": {"unscreened_plasma_energy_of_free_electrons_eV": 7.91, "least_unscreened_plasma_energy_over_polarisations_eV": 7.73, "polarisation_of_plasmon_and_onset": "none, as they are those of the mean ε", "lowest_plasmon_eV": 9.49, "interband_onset_eV": null, "reflectance_percent": {"450 nm": 82, "550 nm": 79, "633 nm": 80, "650 nm": 81}, "permittivity_at_633_nm": {"ε1": -22, "ε2": 14}, "interband_ε2": {"0.5 eV": 100, "0.75 eV": 50, "1 eV": 36, "1.25 eV": 29, "1.5 eV": 21, "2 eV": 13, "3 eV": 5.0, "5 eV": 2.7}, "plasmonic_quality_−ε1/ε2_at_633_nm": 1.5, "colour_CIELAB": {"L*": 92, "a*": 0, "b*": -1, "C*": 1}, "sunlight_absorbed_by_an_opaque_piece_percent": 16, "daylight_through_a_10_nm_film_percent": 22, "width_of_hyperbolic_range_eV": 0.0, "absorption_of_a_small_sphere_in_water_um2_per_um3": {"400 to 700 nm": 11, "700 to 1350 nm": 1.8}, "mean_interband_ε2_from_800_to_2500_nm": 43}, "structure": {"cell": {"a": 3.548, "b": 4.33, "c": 17.553}, "sites": [["Mg", "2a", 0, 0, 0], ["Mg", "4j", 0.5, 0, 0.3763], ["Au", "2c", 0.5, 0.5, 0], ["Au", "4j", 0.5, 0, 0.1373], ["Zn", "4i", 0, 0, 0.2493]], "relaxed_in": "r²SCAN", "starting_structure": "a calculated one from the Alexandria database"}, "ground_state": {"method": "r²SCAN", "program": "dft", "energy_above_hull_meV_per_atom": 47, "magnetic_order": "none"}, "notes_on_the_results": {"notes": ["The free electrons' plasma energy is 7.91 eV (7.9 along a, 8.1 along b and 7.7 along c). With the transitions between bands, the lowest plasmon lies at 9.49 eV, where the mean ε₁ rises through zero and ε₂, with the free electrons' part, is 1.8.", "The mean ε₂ of the transitions between bands is already over 1 at 0.3 eV, the lowest energy that is looked at, so no onset is given. A clear window, in which it stays under 1 just above the plasmon, is looked for only where the plasmon lies under 5 eV.", "At 633 nm, by axis, ε is −28 + 12i along a, −18 + 15i along b and −20 + 17i along c. Depending on the polarisation, it reflects 87% along a, 76% along b and 77% along c, a contrast of 11 points.", "Between 0.5 and 5 eV, a small sphere of it in water absorbs with its most prominent peak at 4.67 eV, where its cross-section for each volume is 177 μm² per μm³ and ε is −3.0 + 2.5i for the polarisation that absorbs most. The sphere's plasmon needs ε₁ near −3.5 and a small ε₂."]}, "run_times": {"this_property": ["r²SCAN single point with independent-particle optics (8 atoms, 480 k-points, 240-point k-mesh for the optics, 99 bands, k·p interpolation between the k-points): 86 s on 4 vCPUs (Intel Xeon)."]}}